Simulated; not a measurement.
{"formula": "HfZr3O8", "space_group": "I-42m", "property": "Seebeck coefficient against doping and temperature", "of": {"carriers": "holes"}, "method": {"name": "Boltzmann equation at a constant relaxation time, on HSE06's bands with spin–orbit coupling, as our own script fitted them to its levels and r²SCAN's", "program": "The DFT code and BoltzTraP2 26.3.1"}, "notes": ["BoltzTraP2 interpolated the bands from 221 k-points that symmetry leaves distinct, and misses further points near the edges by about 3 meV.", "Each mass is that of one parabolic band with as many holes and the same conductivity or Seebeck coefficient.", "The values without an axis are for grains of all orientations side by side.", "While one sign of carrier conducts, the coefficient depends on how the relaxation time changes with energy, and not on its length. The second set of values has scattering in proportion to the density of states, which in doped crystals missed measurements by more, nearly always falling short, and sometimes had the wrong sign.", "Doping only moves the Fermi level in the static crystal's bands, which is crude at 10²¹ per cm³. Phonon drag and polarons are left out, and whether the crystal can be so doped or so heated isn't calculated.", "The remaining notes are on the crystal's structure and ground state.", "The gap in r²SCAN is typically 20 to 30% too narrow, by our tests."], "caution": "Some of these results are doubtful; see the notes after them.", "values": {"net_doping_per_cm3": [1e+18, 1e+19, 1e+20, 1e+21], "seebeck_coefficient_microvolt_per_K": {"300 K": [767, 569, 372, 188], "600 K": [856, 658, 460, 265], "900 K": [898, 700, 501, 304]}, "seebeck_coefficient_with_scattering_by_density_of_states_microvolt_per_K": {"300 K": [681, 483, 290, 128], "600 K": [804, 606, 408, 221], "900 K": [863, 665, 467, 273]}, "seebeck_coefficient_by_axis_microvolt_per_K": {"a": {"300 K": [761, 563, 367, 188], "600 K": [858, 660, 462, 268], "900 K": [901, 703, 505, 308]}, "c": {"300 K": [774, 576, 378, 188], "600 K": [854, 655, 457, 262], "900 K": [894, 696, 498, 300]}}, "conductivity_over_relaxation_time_1e18_per_ohm_m_s": {"300 K": [0.016, 0.16, 1.6, 15], "600 K": [0.013, 0.13, 1.3, 12], "900 K": [0.011, 0.11, 1.1, 11]}, "conductivity_over_relaxation_time_by_axis_1e18_per_ohm_m_s": {"a": {"300 K": [0.012, 0.12, 1.2, 11], "600 K": [0.0097, 0.097, 0.97, 9.4], "900 K": [0.0087, 0.087, 0.87, 8.6]}, "c": {"300 K": [0.023, 0.23, 2.3, 22], "600 K": [0.019, 0.19, 1.9, 18], "900 K": [0.017, 0.17, 1.6, 16]}}, "fermi_level_below_the_valence_band_top_eV": {"300 K": [-0.16, -0.1, -0.04, 0.03], "600 K": [-0.39, -0.27, -0.15, -0.02], "900 K": [-0.63, -0.45, -0.27, -0.09]}, "conductivity_mass_in_electron_masses": {"300 K": [1.8, 1.8, 1.8, 1.9], "600 K": [2.2, 2.2, 2.2, 2.3], "900 K": [2.5, 2.5, 2.5, 2.5]}, "seebeck_mass_in_electron_masses": {"300 K": [8.3, 8.3, 8.4, 8.6], "600 K": [8.3, 8.3, 8.3, 8.3], "900 K": [7.6, 7.6, 7.6, 7.6]}, "highest_power_factor_over_relaxation_time_1e10_W_per_m_K2_s": {"300 K": 51, "600 K": 87, "900 K": 100}, "doping_at_that_power_factor_per_cm3": {"300 K": 1e+21, "600 K": 1e+21, "900 K": 1e+21}, "seebeck_coefficient_at_that_power_factor_microvolt_per_K": {"300 K": 188, "600 K": 265, "900 K": 304}, "gap_of_these_bands_eV": 5.83}, "structure": {"cell": {"a": 5.084, "c": 10.444}, "sites": [["Hf", "2a", 0, 0, 0], ["Zr", "2b", 0, 0, 0.5], ["Zr", "4d", 0, 0.5, 0.25], ["O", "8i", 0.2487, 0.2487, 0.098], ["O", "8i", 0.2501, 0.2501, 0.8487]], "relaxed_in": "r²SCAN", "starting_structure": "an ordered model of a disordered alloy, made by putting other elements into a structure from the Materials Project or the Crystallography Open Database and relaxing it with the learned potential PET-OMat"}, "ground_state": {"method": "r²SCAN", "program": "dft", "energy_above_hull_meV_per_atom": 32, "magnetic_order": "none"}, "notes_on_the_results": {"notes": ["The bands are r²SCAN's, corrected by a fit to HSE06's own levels at 38 k-points. Near the edges the fit misses a point that is left out of it by about 4 meV, on average.", "The bands have a gap of 5.83 eV, against a gap of 4.72 eV in r²SCAN with spin–orbit coupling.", "Within 0.3 eV of their top, the valence bands have maxima at the zone-boundary point k = (0, 0, 1) (one valley, shared by 2 bands), at a point near k = (0.45, 0.02, 0) (4 valleys, 0.01 eV lower), at Γ (one valley, 0.05 eV lower), at Γ (one valley, 0.08 eV lower) and further off at other points. Here k is in the reciprocal axes of the conventional cell. Valleys with a barrier of under 15 meV between them count as one.", "The highest power factor is sought among the dopings of 10¹⁷ to 10²¹ per cm³ that give the coefficient the carriers' own sign, and leave the Fermi level within 0.5 eV of the gap. At 300, 600 and 900 K it is still rising at one of those limits."], "on_the_method": {"known_error": "In our only tests with gaps over 1 eV in r²SCAN, on three oxides and TiCoSb, whose gaps reach 2.2 eV, it fell short of all 14 measured coefficients, typically by a third."}}, "run_times": {"this_property": ["r²SCAN+SOC single point with band energies, 5 runs (12 atoms, 75 k-points): from 8 s (bands at 21 k-points) to 21 s (bands at 86 k-points) on 16 vCPUs (AMD EPYC), summing to 78 s.", "r²SCAN+SOC single point with band energies (12 atoms, 75 k-points, bands at 8 k-points): 24 s on 4 vCPUs (Intel Xeon).", "Gaussian-process model of a hybrid's correction to the bands, 3 runs: 2 to 3 s each on 4 vCPUs (AMD EPYC), summing to 7 s.", "HSE06+SOC single point with band energies, 2 runs (12 atoms, 32 k-points, light settings): 79 s (bands at 12 k-points) and 98 s (bands at 18 k-points) on 16 vCPUs (AMD EPYC).", "BoltzTraP2, band interpolation and Boltzmann transport (12 atoms, 34 bands, 221 irreducible k-points): 11 s on 4 vCPUs (AMD EPYC).", "BoltzTraP2, band interpolation and search for valleys (12 atoms, 34 bands, 221 irreducible k-points): 4 s on 4 vCPUs (AMD EPYC).", "Together these used 71 vCPU-minutes."]}}